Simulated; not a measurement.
{"formula": "Bi2O2(SeO3)", "space_group": "Aem2", "property": "relaxed structure and ground state", "method": {"name": "PBE+D3", "program": "dft", "in_general": "The crystal is relaxed with density functional theory in a plane-wave PAW code, using PBE+D3, with spin. That is PBE, a GGA functional, with the D3(BJ) correction for dispersion forces. DFT starts from a learned potential's guess (PET-MAD or PET-OMat) where that lies near the starting structure, and from the starting structure too where the guess goes far. A few collinear magnetic orders are tried wherever a moment survives, and the relaxation keeps the starting symmetry unless such an order lowers it. All this is at 0 K, for perfectly ordered crystals, without zero-point energy, spin–orbit coupling or a Hubbard U.", "caveats": ["Spin–orbit coupling, which is left out, may narrow this gap. In our tests on 266 insulators with bismuth, pooled over methods from PBE and r²SCAN to hybrids and G₀W₀, it took 0.45 eV off the gap in the median, and up to 1.7."]}, "structure": {"cell": {"a": 11.386, "b": 16.422, "c": 5.524}, "sites": [["Bi", "4c", 0.1171, 0.25, 0], ["Bi", "4c", 0.3756, 0.25, 0.477], ["Bi", "8d", 0.1118, 0.085, 0.4695], ["Se", "8d", 0.3622, 0.0867, 0.9632], ["O", "4a", 0, 0, 0.2507], ["O", "4c", 0.2016, 0.25, 0.368], ["O", "8d", 0.009, 0.1625, 0.2025], ["O", "8d", 0.239, 0.0501, 0.1031], ["O", "8d", 0.2951, 0.156, 0.7669], ["O", "8d", 0.426, 0.1487, 0.1791]], "relaxed_in": "PBE+D3", "starting_structure": "a measured one from the Crystallography Open Database", "before_relaxation": {"space_group": "Aem2", "cell": {"a": 11.425, "b": 16.244, "c": 5.487}, "sites": [["Bi", "4c", 0.1211, 0.25, 0], ["Bi", "4c", 0.3767, 0.25, 0.4642], ["Bi", "8d", 0.1106, 0.0854, 0.4611], ["Se", "8d", 0.3582, 0.0867, 0.9544], ["O", "4a", 0, 0, 0.2511], ["O", "4c", 0.2027, 0.25, 0.3631], ["O", "8d", 0.0123, 0.1619, 0.1891], ["O", "8d", 0.2312, 0.0565, 0.0801], ["O", "8d", 0.3046, 0.155, 0.7471], ["O", "8d", 0.4191, 0.1487, 0.1661]]}}, "values": {"volume_Å3_per_atom": 16.14, "density_g_per_cm3": 7.42, "formation_energy_eV_per_atom": -1.18, "band_gap_eV": 2.85, "least_direct_gap_eV": 2.94, "magnetic_order": "none"}, "measured": ["Measured at an unlisted temperature: a = 11.425 Å, b = 16.244 Å and c = 5.487 Å (Rademacher et al., Zeitschrift für Kristallographie - New Crystal Structures 216, 29, 2001; COD 8100904). The relaxed volume is 1.4% larger. In the measured cell, the relaxed fractional coordinates put every atom within 0.15 Å of its measured place."], "notes_on_the_results": {"notes": ["Relaxed Bi₂O₂(SeO₃): space group Aem2, 32 atoms in the primitive cell, 16.14 Å³ per atom, 7.42 g/cm³", "Neighbours: Bi1 has 7 O (3 at 2.20 to 2.25 and 4 at 2.61 to 2.85 Å). Bi2 has 5 O (1 at 2.07 and 4 at 2.41 Å) [2 more O at 3.02 Å]. Bi3 has 8 O at 2.24 to 2.95 Å. Se has 3 O (1 at 1.71, 1 at 1.73 and 1 at 1.75 Å) [SeO₃ trigonal pyramid]. O1 has 4 Bi (2 at 2.24 and 2 at 2.45 Å). O2 has 4 Bi (1 at 2.07, 1 at 2.25 and 2 at 2.95 Å, the nearest two 132° apart). O3 has 4 Bi (1 at 2.20, 2 at 2.27 and 1 at 2.61 Å). O4 has 1 Se at 1.71 Å and 2 Bi at 2.55 and 2.75 Å. O5 has 1 Se at 1.75 Å and 3 Bi (1 at 2.41, 1 at 2.85 and 1 at 2.90 Å). O6 has 1 Se at 1.73 Å and 1 Bi at 2.41 Å (Se–O–Bi 141°). The shortest Bi–Bi distance is 3.75 Å.", "The strongest bonds, judged by their lengths, form layers, and the shortest contact between those is Bi–O at 3.02 Å.", "Formation energy: −1.180 eV per atom, from rhombohedral Bi (space group R-3m), trigonal Se (space group P3_121) and O₂ molecules.", "Magnetism: no moments survive from a start with parallel spins.", "Band gap (PBE+D3): 2.85 eV, indirect, from the zone-boundary point k = (0.5, 1, 0) to the zone-boundary point k = (0.5, 0, 0). The least direct gap is 2.94 eV, at the zone-boundary point k = (0.5, 1, 0). Spin–orbit coupling, which is left out, may narrow this gap. In our tests on 266 insulators with bismuth, pooled over methods from PBE and r²SCAN to hybrids and G₀W₀, it took 0.45 eV off the gap in the median, and up to 1.7. Here k is in the reciprocal axes of the conventional cell."]}, "run_times": {"this_calculation": ["The learned potential PET-MAD, first guess at the structure, which DFT may not use (32 atoms): 16 s on 4 vCPUs (AMD EPYC).", "PBE+D3 single point (32 atoms, 16 k-points, spin-polarised): 25 s on 4 vCPUs (AMD EPYC).", "PBE+D3 relaxation (32 atoms, 16 k-points, 10 steps): 89 s on 4 vCPUs (AMD EPYC).", "PBE+D3 relaxation (32 atoms, 96 k-points, 2 steps): 38 s on 16 vCPUs (Intel Xeon).", "PBE+D3 single point with band energies, 2 runs (32 atoms, 16 k-points): 30 s (bands at 23 k-points) and 43 s (bands at 49 k-points) on 16 vCPUs.", "s-dftd3, D3 dispersion energies at several volumes (32 atoms): 1 s on 4 vCPUs (AMD EPYC).", "Together these used 38 vCPU-minutes."]}}